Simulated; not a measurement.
{"formula": "Ca2CoAuN", "space_group": "P4/mmm", "property": "magnetic ground state among collinear orders", "method": {"name": "r²SCAN", "program": "dft", "known_error": "On metals of V to Ni other than oxides and halides in our tests, it told rightly whether a magnet has a net moment or is an antiferromagnet in 82 of 96, made strong magnets' net moments 14% too large on average, and gave moments to 13 of 22 that have no magnetic order. Its competing phases and elements may have used any of our builds. Put on one zero, their energies agreed within 0.13 meV per atom in nine of ten, but about one magnetic run in fifty ended in another state."}, "notes": ["The moments are spins alone, and a site's is that within a sphere whose radius is about 0.4 of its atom's shortest bond.", "The values with spin–orbit coupling rest on a further run, with no atom moved and the spins started along c. All the others leave it out.", "Plain r²SCAN's moments in the antiferromagnetic metals that we tested were about right where the measured ones are large, but 1 to 2 μB too high where those are about 2 μB or less. Plain r²SCAN also gives moments, small or large, to many metals that have no magnetic order."], "caution": "Some of these results are doubtful; see the notes after them.", "values": {"magnetic_order": "antiferromagnetic", "kind_of_order_is_decided_in_this_method": true, "net_moment_μB_per_formula_unit": 0.0, "site_moments_μB": {"Co": [1.21, -1.21]}, "with_spin_orbit": {"sizes_of_spin_moments_μB": {"Co": 1.23}}, "without_it_on_the_same_k_points": {"sizes_of_spin_moments_μB": {"Co": 1.21}}, "list_of_orders": [{"order": "the ground state's order (spins opposed in all of the Co–Co pairs at 3.50 Å and none at 5.03 Å)", "energy_meV_per_magnetic_atom": -109}, {"order": "spins opposed in all of the Co–Co pairs at 3.50 Å and all at 5.03 Å", "energy_meV_per_magnetic_atom": -101}, {"order": "spins opposed in all of the Co–Co pairs at 3.50 Å and 1/4 at 5.03 Å", "energy_meV_per_magnetic_atom": -99}, {"order": "spins opposed in all of the Co–Co pairs at 3.50 Å and half at 5.03 Å", "energy_meV_per_magnetic_atom": -83}, {"order": "no moments", "energy_meV_per_magnetic_atom": 0}]}, "structure": {"cell": {"a": 5.029, "c": 3.548}, "sites": [["Ca", "2e", 0, 0.5, 0.5], ["Co", "1a", 0, 0, 0], ["Au", "1c", 0.5, 0.5, 0], ["N", "1b", 0, 0, 0.5]], "relaxed_in": "r²SCAN", "starting_structure": "a calculated one from the Open Quantum Materials Database"}, "ground_state": {"method": "r²SCAN", "program": "dft", "energy_above_hull_meV_per_atom": 28}, "notes_on_the_results": {"notes": ["By their coarse meshes of k-points, the list's energies can be several meV off.", "Spins are opposed in all of the Co–Co pairs at 3.55 Å and in none at 5.03 Å. The spins form alternating (001) layers, 3.5 Å apart. The pairs that N bridges at over 140° are Co–N–Co at 3.55 Å (180°), all opposed.", "This is the lowest state found from ten collinear starts. The list's distances and energies, per Co, are from rougher runs with fewer k-points, on the structure relaxed from parallel spins. With the two compared states relaxed and with the full k-points, this state lies 131 meV per Co below the state without moments. The list leaves out further states, from −3.1 up."]}}